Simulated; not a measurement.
{"material": "amorphous Ga₁₅Sb₁₃Te₇₂", "nominal_atomic_percent": {"Ga": 15.0, "Sb": 13.0, "Te": 72.0}, "how_its_cells_were_made": "A learned potential (a NEP) cooled 6 melts of about 100 atoms (starting temperature 1200 K) at 0.7 K/ps, under 0.3 GPa, and another, PET-MAD, annealed them. VASP, in r²SCAN+rVV10 without spin, then relaxed each glass's atoms and volume at 0 K. The melts were cooled under a load, which was chosen to bring six trial glasses near their measured densities. So fast a quench leaves more disorder than a real glass has, and the composition may really crystallise or unmix.", "cell": "Number 2 of 6. One cell's values scatter about the glass's.", "atoms_in_the_cell": {"Ga": 15, "Sb": 13, "Te": 72}, "structure": {"method": "A learned potential's quench, last relaxed in r²SCAN+rVV10 by our DFT code.", "cubic_cell_side_angstrom": 15.112, "positions_angstrom": {"Ga": [[12.24, 9.99, 7.65], [10.98, 4.95, 2.94], [6.45, 2.12, 14.51], [1.27, 6.58, 6.62], [12.01, 5.45, 11.69], [10.32, 13.08, 4.13], [4.2, 8.57, 5.26], [3.04, 2.19, 1.23], [9.54, 2.67, 12.31], [7.88, 4.1, 7.19], [13.75, 12.65, 5.0], [2.69, 6.0, 2.77], [13.33, 1.94, 13.93], [12.04, 1.33, 2.86], [7.65, 5.8, 13.92]], "Sb": [[14.21, 4.17, 4.6], [7.57, 1.43, 4.39], [8.33, 10.09, 15.02], [2.7, 12.42, 12.14], [8.43, 9.94, 10.19], [0.52, 14.4, 10.9], [11.34, 8.41, 3.92], [5.94, 0.79, 8.18], [12.73, 9.09, 11.74], [4.2, 13.56, 0.79], [1.21, 0.67, 7.09], [6.84, 11.28, 3.38], [4.28, 3.73, 5.98]], "Te": [[13.13, 8.22, 1.57], [5.6, 10.5, 6.37], [0.4, 4.19, 7.12], [4.24, 12.15, 4.44], [2.47, 3.46, 3.46], [9.38, 6.13, 7.94], [10.55, 1.84, 10.04], [11.3, 14.12, 1.92], [14.02, 6.78, 12.72], [11.7, 4.26, 9.36], [3.88, 11.78, 9.64], [13.18, 1.55, 5.21], [12.97, 7.68, 8.76], [11.72, 13.7, 6.21], [0.81, 3.63, 10.55], [8.89, 1.7, 6.91], [9.18, 6.82, 2.44], [9.82, 2.67, 2.45], [10.24, 7.52, 11.67], [4.73, 1.65, 12.58], [5.15, 14.09, 13.12], [0.72, 1.83, 12.81], [3.17, 0.17, 9.16], [0.33, 11.79, 9.27], [14.14, 13.07, 13.03], [1.75, 14.05, 3.32], [12.1, 14.87, 13.22], [3.86, 6.68, 7.05], [14.09, 13.31, 2.46], [2.75, 3.9, 14.36], [3.65, 10.77, 14.31], [13.58, 10.03, 5.42], [6.45, 8.29, 9.0], [10.13, 11.64, 13.42], [14.14, 0.71, 8.91], [1.84, 6.01, 11.42], [4.04, 9.05, 10.22], [10.08, 10.75, 2.83], [11.8, 5.38, 5.39], [1.1, 9.89, 14.83], [6.67, 9.86, 12.67], [5.41, 1.01, 1.62], [8.72, 8.07, 5.88], [9.6, 10.29, 7.3], [7.98, 4.63, 11.62], [11.44, 3.84, 13.7], [0.74, 10.22, 11.84], [13.2, 5.29, 1.42], [6.62, 4.36, 0.68], [5.4, 7.31, 13.56], [1.06, 13.09, 6.08], [5.68, 3.59, 8.68], [5.42, 9.17, 1.47], [9.73, 13.7, 9.44], [1.98, 6.35, 0.28], [7.23, 12.5, 9.28], [0.52, 8.29, 8.44], [7.97, 14.06, 11.73], [5.19, 7.05, 3.24], [9.75, 7.23, 14.69], [4.73, 5.62, 11.44], [13.99, 2.29, 1.35], [2.27, 9.85, 4.09], [6.79, 4.43, 4.78], [7.16, 12.68, 0.89], [4.85, 0.8, 5.59], [0.78, 7.29, 4.1], [7.9, 13.57, 4.98], [8.71, 0.82, 14.01], [1.67, 0.05, 0.49], [12.69, 11.84, 9.49], [12.43, 10.36, 14.44]]}}, "density": {"method": "The volume that VASP's r²SCAN+rVV10 gave after the learned potential's quench.", "known_error": "It was about 4% under the measured density in 32 chalcogenide glasses and films.", "g_per_cm3": 5.69}, "thermal_conductivity": {"method": "Calculated by the harmonic theory of Allen and Feldman, in r²SCAN+rVV10 without spin, by our plane-wave PAW DFT code. That relaxed the cell's atoms again at its volume, to 0.003 eV/Å, and found its force constants by perturbation theory, at 420 eV and Γ. They were interpolated to 4×4×4 wavevectors. The long-ranged forces of the Born charges are left out in this cell, where the filled and empty levels at that k-point, which may be a defect's, lie within 0.5 eV, and the levels there are smeared by 0.05 eV. A mode's diffusivity sums its couplings to the others by the heat flux, and we gave that sum's delta function a Gaussian's standard deviation of 0.28 meV, which is four spacings of the lower half of the modes. The modes have Bose–Einstein statistics, and the structure is frozen at every temperature. Anharmonicity, the long free paths of sound waves, any electrons' heat and a film's interfaces are left out.", "known_error": "It usually reads low, and it failed its check on changes. For about 35 chalcogenide glasses and films at room temperature, it gave a median of about 0.75 of the measured value, and 0.6 to 1.15 for eight in ten. Most bulk selenides read about 0.7, as did Ge₂Sb₂Te₅, the best-measured film, while one laboratory's films and two Te-rich glasses mostly read high. It followed the changes among bulk Ge–Ga–Se glasses, but among like tellurides it did worse than assuming none. Other temperatures are unchecked, and many such glasses soften or crystallise below 600 K.", "at_300_k_w_per_m_k": 0.15, "along_x_y_and_z_at_300_k_w_per_m_k": [0.146, 0.167, 0.138], "by_temperature_w_per_m_k": {"100 K": 0.142, "150 K": 0.147, "200 K": 0.149, "250 K": 0.15, "300 K": 0.15, "400 K": 0.151, "500 K": 0.151, "600 K": 0.151}}, "run_times": ["r²SCAN+rVV10 relaxation, perturbation theory and Allen–Feldman sums in our DFT code (100 atoms): 4,528 s on 16 vCPUs (AMD EPYC)."]}